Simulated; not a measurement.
{"formula": "Na2O2", "space_group": "P-62m", "property": "the cohesive energy, and the share of it that comes from correlation", "method": {"name": "AFQMC on cohesion, starting from the crystal as relaxed in r²SCAN", "program": "Our DFT code; VASP 6.6.1", "as_run": ["Our DFT code calculated the energy by auxiliary-field quantum Monte Carlo (AFQMC) for the structure that r²SCAN relaxed, in a supercell of 12 atoms at one k-point, with a basis made from PBEsol's orbitals. VASP carried it to the infinite crystal by the random-phase approximation (RPA) on Hartree–Fock orbitals."], "by_quantity": ["cohesive energy: AFQMC"], "in_general": "Auxiliary-field quantum Monte Carlo (AFQMC), without a constraint, in a supercell of up to 168 electrons, carried to the infinite crystal by Hartree–Fock and the random-phase approximation (RPA). It leaves out vibrations and spin–orbit coupling. Our DFT code does the random walk, with harder atomic datasets than a ground state's, at their own cutoff. VASP gives Hartree–Fock and the RPA. Our own scripts choose the supercells, extrapolate in the basis and the k-mesh, and add the parts.", "caveats": ["The error is judged from tests against measurements, the walk's noise and the supercell's shape."]}, "notes": ["Our DFT code calculated the energy by auxiliary-field quantum Monte Carlo (AFQMC) for the structure that r²SCAN relaxed, in a supercell of 12 atoms at one k-point, with a basis made from PBEsol's orbitals. VASP carried it to the infinite crystal by the random-phase approximation (RPA) on Hartree–Fock orbitals."], "caution": "Some of these results are doubtful; see the notes after them.", "values": {"cohesive_energy_by_AFQMC_in_eV_per_atom": 3.16, "correction_by_AFQMC_to_the_cohesive_energy_in_eV_per_atom": 0, "share_of_the_cohesive_energy_that_comes_from_correlation_in_%": 53}, "structure": {"cell": {"a": 6.156, "c": 4.435}, "sites": [["Na", "3f", 0.2999, 0, 0], ["Na", "3g", 0.6343, 0, 0.5], ["O", "2e", 0, 0, 0.3289], ["O", "4h", "1/3", "2/3", 0.1732]], "relaxed_in": "r²SCAN", "starting_structure": "a measured one from the Crystallography Open Database"}, "notes_on_the_results": {"notes": ["Cohesive energy by AFQMC: 3.16 ± 0.09 eV per atom, from free atoms that are calculated in the same way, without zero-point motion.", "r²SCAN itself gives 3.16 eV per atom, so the correction by AFQMC is 0.00 ± 0.09.", "That correction is no more than its error, so it doesn't settle whether the two methods disagree.", "On the same structure, Hartree–Fock gives 1.50 eV per atom, and with the RPA's correlation on its orbitals it gives 2.80. The walk adds 0.36 to that, since at a complete basis the RPA overstates the free atoms' correlation more than the crystal's. So correlation gives 53 ± 1% of the cohesive energy.", "The error is judged from tests against measurements, the walk's noise and the supercell's shape. Much of it cancels between two forms of one formula, whose corrections have differed by about 0.02 eV per atom in our runs. The walk had 254 orbitals, and was carried to a complete basis by walking with more for each electron in the same cell. The last part of that way is by a rule that we fitted on smaller crystals and free atoms. It adds 0.33 eV per atom to the walk's correction of the crystal's energy by the RPA, which the free atoms' calculated part largely cancels."], "on_the_method": {"uncertainty_of_the_calculation": {"cohesive energy": "0.09 eV per atom"}}}, "run_times": {"this_calculation": ["Our DFT code, PBEsol ground state (12 atoms, 3×3×3 k-mesh): 4 s on 4 vCPUs (Intel Xeon).", "Our DFT code, free-projection AFQMC energy with its PBEsol orbitals (12 atoms, 1 k-point, 78 correlated electrons, 254 orbitals, statistical error of 1.0 meV per atom): 26 min on 32 vCPUs (Intel Xeon).", "Our DFT code, free-projection AFQMC energy with its PBEsol orbitals (12 atoms, 1 k-point, 78 correlated electrons, 468 orbitals, statistical error of 0.9 meV per atom): 62 min on 60 vCPUs (AMD EPYC)."]}}